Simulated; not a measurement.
{"formula": "AgInSe2", "space_group": "I-42d", "property": "relaxed structure and ground state", "method": {"name": "vdW-DF-cx", "program": "VASP 6.6.1", "in_general": "The crystal is relaxed with density functional theory in VASP, a plane-wave PAW code, using vdW-DF-cx, a nonlocal van der Waals functional, with spin. DFT starts from a learned potential's guess (PET-MAD or PET-OMat) where that lies near the starting structure, and from the starting structure too where the guess goes far. A few collinear magnetic orders are tried wherever a moment survives, and the relaxation keeps the starting symmetry unless such an order lowers it. All this is at 0 K, for perfectly ordered crystals, without zero-point energy, spin–orbit coupling or a Hubbard U. VASP gives the energies, forces and stresses, and our own optimiser moves the atoms and the cell, with the stress corrected for the finite cutoff."}, "values": {"volume_Å3_per_atom": 27.66, "density_g_per_cm3": 5.71, "formation_energy_eV_per_atom": -0.33, "band_gap_eV": 0.0, "magnetic_order": "none"}, "structure": {"cell": {"a": 6.113, "c": 11.844}, "sites": [["Ag", "4a", 0, 0, 0], ["In", "4b", 0, 0, 0.5], ["Se", "8d", 0.2508, 0.25, 0.125]], "relaxed_in": "vdW-DF-cx", "starting_structure": "a measured one from the Crystallography Open Database", "before_relaxation": {"space_group": "I-42d", "cell": {"a": 6.104, "c": 11.712}, "sites": [["Ag", "4a", 0, 0, 0], ["In", "4b", 0, 0, 0.5], ["Se", "8d", 0.2585, 0.25, 0.125]]}}, "measured": ["Measured at an unlisted temperature: a = 6.104 Å and c = 11.712 Å (Japanese Journal of Applied Physics 19, 85, 1980; COD 1509409). The relaxed volume is 1.4% larger. In the measured cell, the relaxed fractional coordinates put every atom within 0.05 Å of its measured place."], "notes_on_the_results": {"notes": ["Relaxed AgInSe₂: space group I-42d, 8 atoms in the primitive cell, 27.66 Å³ per atom, 5.71 g/cm³", "Neighbours: Ag has 4 Se at 2.62 Å [AgSe₄ tetrahedron]. In has 4 Se at 2.62 Å [InSe₄ tetrahedron]. Se has 2 In at 2.62 Å and 2 Ag at 2.62 Å.", "Formation energy: −0.330 eV per atom, from fcc Ag (space group Fm-3m), tetragonal In (space group I4/mmm) and trigonal Se (space group P3_121).", "Magnetism: no moments survive from a start with parallel spins.", "Band gap (vdW-DF-cx): none, or under 0.05 eV, as the valence and conduction bands touch or nearly do. They are at most 0.01 eV apart, and the search goes no further. The density of states at the Fermi level, averaged over about 0.1 eV, is under 0.02 per eV per atom."]}, "run_times": {"this_calculation": ["VASP, vdW-DF-cx single point, 3 runs (8 atoms): from 64 s (5×5×5 k-mesh) to 2.9 min (3×3×3 k-mesh, spin-polarised, light settings) on 16 vCPUs, summing to 5.5 min.", "The learned potential PET-OMat, finite-difference Hessian to precondition DFT's relaxation (8 atoms): 10 s on 4 vCPUs (AMD EPYC).", "VASP, vdW-DF-cx relaxation (8 atoms, 75 k-points, 3 steps): 5.5 min on 16 vCPUs (AMD EPYC).", "VASP, vdW-DF-cx single point with band energies (8 atoms, 5×5×5 k-mesh, bands at 296 k-points): 4.5 min on 16 vCPUs (AMD EPYC).", "Together these used 4.1 vCPU-hours."]}}